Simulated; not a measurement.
{"molecule": "AsMe2(SiMe3)", "what": "The cross section and rate for the ionisation of dimethyl(trimethylsilyl)arsine by electrons, with its polarisability, in the gas", "formula": "C5H15AsSi", "ligands": {"Me": "methyl", "SiMe3": "trimethylsilyl"}, "about": "Each species is calculated as one molecule in vacuum, in its lowest form found. Molecules are chosen to fill series, and some have never been made.", "series": ["The ions of MMe2(SiMe3), in the gas", "The ions of As(SiMe3)X2, in the gas", "The ions of AsMe2X, in the gas"], "method": {"structure": "The lowest form found of the neutral, a singlet, from starts that the learned potential OrbMol-v2 proposed. It was relaxed in ωB97X-D3(BJ), in PySCF.", "cross_section": "The binary-encounter-Bethe (BEB) model of Kim and Rudd (Phys. Rev. A 50, 3954), a formula with no fitted constant, on the binding and kinetic energies of Hartree–Fock orbitals from PySCF 2.15.1. Those are in def2-TZVP. The level with the largest share (95%) of the orbital that ωB97X-D3(BJ)'s ion lacks is moved to ωB97M-V's vertical ionisation energy, as is any that lies above that, and the others keep Hartree–Fock's energies, which are often too deep. The rates depend strongly on those levels, so they're rougher than the peak. It's the total over all the ions that a collision gives, but leaves out excitation followed by autoionisation. Orbitals of like energies are listed together. Atoms beyond Ne have that basis uncontracted, and SBKJC core potentials, after Huo and Kim (Chem. Phys. Lett. 319, 576). Ionisation from those cores is left out.", "on_G₀W₀'s_levels": "The same sum, on ωB97X-D3(BJ)'s orbitals in that basis, with their binding energies from PySCF's G₀W₀ (density-fitted, by analytic continuation), and with no level moved. Each estimates a band of the photoelectron spectrum, without spin–orbit coupling, though beyond about 20 eV a real band often breaks up into satellites. Levels that DFT puts deeper than 40 eV only keep DFT's energies, and are marked so. A level's make-up is Löwdin's, in the free atoms' orbitals.", "dipole_and_polarisability": "ωB97M-V without its VV10 term, in PySCF, with all electrons in x2c-TZVPPall and diffuse functions. The polarisability is the electronic part alone, from the dipole in small static fields."}, "checks_against_measurements": ["On 13 measured peak cross sections of main-group molecules (etchants, CO2 and halides of Si, Ga, Ge and Sn), BEB on Hartree–Fock's levels is off by a mean of 1.54 Å² (20.6%), and it misses the limits that were set beforehand (20% in values, 50% in their differences, and 85% of those with the right sign). Its mean signed error is -9.8%, and its largest is 3.71 Å². Its differences between related molecules are 38% off, and 10 of the 11 that are clearly not zero have the right sign. On those 13, BEB on G₀W₀'s levels is off by 22.7%, and misses the limits too. On 7 more (alcohols, oxides of nitrogen and C2H2), which are too few to judge, the two are off by 12.5% and 20.6%, or 16.1% and 19.5% with a rough value for SiMe4.", "The rates, and the cross sections away from the peak, aren't checked.", "On 240 measured photoelectron bands up to 20 eV, of 50 small closed-shell molecules with no metal (matched in order), G₀W₀ is off by a mean of 0.24 eV (1.6%) and at most 1.0 eV, which passes the limit of 3% that was set beforehand. On 58 measured first bands of closed shells, many with heavy atoms, G₀W₀ is off by a mean of 0.15 eV (1.3%) and at most 0.5 eV, which passes the limit of 3% that was set beforehand. Radicals' aren't checked.", "On 16 measured polarisabilities (of hydrides, halides, three metallocenes and OsO4), ωB97M-V is off by a mean of 0.31 Å³ (3.6%), which passes the limit of 6% that was set beforehand, as do its trends. It had no case like this one, so this counts as unchecked."], "vertical_ionisation_energy_eV": {"ωB97M-V": 8.0, "PBE0-D3(BJ)": 7.9, "r²SCAN-D4": 7.86, "B2GP-PLYP-D3(BJ)": 7.99, "CCSD(T)": 8.1}, "Hartree–Fock_orbitals_[binding_eV,kinetic_eV,electrons]": [[8.4, 17.1, 2, "moved to the ionisation energy"], [10.3, 23.2, 2], [11.5, 27.9, 2], [12.0, 27.1, 4], [14.5, 26.6, 6], [14.9, 25.5, 6], [15.4, 23.7, 4], [15.7, 22.9, 4], [16.7, 19.8, 2], [20.1, 17.6, 2], [25.1, 33.1, 6], [26.1, 29.4, 2], [26.7, 25.5, 2], [305.0, 435.9, 10]], "BEB_cross_section_Å²": {"8 eV": 0.00112, "10 eV": 0.655, "12 eV": 1.55, "15 eV": 3.62, "20 eV": 8.81, "30 eV": 16.0, "50 eV": 21.3, "70 eV": 22.1, "100 eV": 21.0, "200 eV": 16.1, "500 eV": 9.21, "1000 eV": 5.52}, "its_peak": {"eV": 68, "Å²": 22.1}, "BEB_rate_coefficient_for_Maxwellian_electrons_m³_per_s": {"kT = 2 eV": {"value": 9e-16, "with_the_methods'_highest_and_lowest_ionisation_energies": [8.6e-16, 9.7e-16]}, "kT = 3 eV": {"value": 5.9e-15, "with_the_methods'_highest_and_lowest_ionisation_energies": [5.7e-15, 6.1e-15]}, "kT = 5 eV": {"value": 3.4e-14, "with_the_methods'_highest_and_lowest_ionisation_energies": [3.3e-14, 3.4e-14]}, "kT = 10 eV": {"value": 1.6e-13, "with_the_methods'_highest_and_lowest_ionisation_energies": [1.6e-13, 1.6e-13]}}, "on_G₀W₀'s_levels": {"G₀W₀_levels_[binding_eV,kinetic_eV,electrons,make-up]": [[8.2, 18.0, 2, "65% As 4p"], [9.8, 24.2, 2, "35% C 2p, 34% As 4p"], [10.8, 29.1, 2, "68% C 2p"], [11.1, 28.0, 2, "65% C 2p"], [11.3, 26.7, 2, "61% C 2p"], [13.6, 27.3, 6, "59% C 2p, 38% H 1s"], [14.0, 25.9, 6, "59% C 2p, 37% H 1s"], [14.5, 23.9, 6, "59% C 2p, 34% H 1s"], [14.8, 22.2, 2, "58% C 2p, 30% H 1s"], [15.3, 20.0, 2, "53% C 2p"], [17.9, 19.1, 2, "35% As 4s, 26% C 2p"], [22.0, 33.9, 6, "51% C 2s, 38% H 1s"], [22.8, 29.6, 2, "49% C 2s, 33% H 1s"], [23.2, 24.6, 2, "42% C 2s, 28% H 1s"], [279.1, 435.5, 10, "99% C 1s", "DFT's"]], "BEB_cross_section_Å²": {"10 eV": 0.568, "12 eV": 1.78, "15 eV": 4.47, "20 eV": 10.5, "30 eV": 18.4, "50 eV": 23.9, "70 eV": 24.6, "100 eV": 23.2, "200 eV": 17.7, "500 eV": 10.0, "1000 eV": 5.98}, "its_peak": {"eV": 65, "Å²": 24.6}, "BEB_rate_coefficient_for_Maxwellian_electrons_m³_per_s": {"kT = 2 eV": 9.7e-16, "kT = 3 eV": 6.7e-15, "kT = 5 eV": 3.9e-14, "kT = 10 eV": 1.9e-13}, "agreement": "Its first level, at 8.20 eV, is 2% above ωB97M-V's vertical ionisation energy. Its peak is 11% above that on Hartree–Fock's levels, and its rate at kT = 3 eV is 14% above theirs."}, "in_ωB97M-V": {"dipole_moment_D": 1.17, "mean_polarisability_Å³": 18.6}, "atoms_in_ωB97X-D3(BJ)_Å": "As 0.000 0.000 0.000; C -0.119 0.603 -1.868; H -0.476 1.640 -1.946; H 0.870 0.527 -2.342; H -0.812 -0.053 -2.415; C -1.763 0.632 0.600; H -1.968 1.661 0.270; H -1.814 0.590 1.698; H -2.541 -0.033 0.197; C 2.980 1.667 0.093; Si 1.255 1.804 0.814; C 1.319 1.656 2.681; C 0.509 3.460 0.344; H 2.959 1.747 -1.005; H 3.632 2.469 0.477; H 3.440 0.700 0.353; H 0.311 1.720 3.120; H 1.928 2.464 3.119; H 1.760 0.694 2.985; H 0.443 3.580 -0.749; H 1.135 4.281 0.733; H -0.501 3.582 0.763", "run_times": ["ωB97X-D3(BJ) relaxations of a neutral species, with its vibrations, and its single points in four functionals and with spin–orbit coupling, and its ions at that structure, its Hartree–Fock orbitals and its dipole in small fields, in PySCF (22 atoms): 878 s on 8 vCPUs (Intel Xeon).", "ωB97X-D3(BJ) single points of a neutral and its cation, with the neutral's Hartree–Fock orbitals and G0W0 levels, in PySCF (22 atoms): 162 s on 8 vCPUs (AMD EPYC)."]}